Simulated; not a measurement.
{"formula": "RuXeF7", "space_group": "P2_1/c", "property": "magnetic ground state among collinear orders", "method": {"name": "r²SCAN+rVV10", "program": "dft", "known_error": "On insulators without a U in our tests, it told rightly whether a magnet has a net moment or is an antiferromagnet in 124 of 135, missed measured ordered moments by 0.4 μB on average, and gave an order to 9 of 22 that really have none. Its competing phases and elements may have used any of our builds. Put on one zero, their energies agreed within 0.13 meV per atom in nine of ten, but about one magnetic run in fifty ended in another state."}, "notes": ["The moments are spins alone, and a site's is that within a sphere whose radius is about 0.4 of its atom's shortest bond. That holds only a third to three quarters of a 4d or 5d ion's spin.", "A label such as F1 counts that element's sites, in the structure's order.", "The values with spin–orbit coupling rest on a further run, with no atom moved and the spins started along c. All the others leave it out.", "Without a U, the gap in r²SCAN+rVV10 of a compound with moments on an open d shell can be several times too narrow.", "The magnetic orders were compared without spin–orbit coupling, which is strong on Ru, and can change which is lowest."], "caution": "Some of these results are doubtful; see the notes after them.", "values": {"magnetic_order": "antiferromagnetic", "kind_of_order_is_decided_in_this_method": true, "net_moment_μB_per_formula_unit": 0.0, "site_moments_μB": {"Ru": [1.56, -1.56], "F1": [0.14, -0.14], "F2": [0.15, -0.15], "F3": [0.16, -0.16], "F4": [0.13, -0.13], "F6": [0.13, -0.13]}, "with_spin_orbit": {"sizes_of_spin_moments_μB": {"Ru": 1.55, "F": {"from": 0.01, "to": 0.16}}}, "without_it_on_the_same_k_points": {"sizes_of_spin_moments_μB": {"Ru": 1.56, "F": {"from": 0.01, "to": 0.16}}}, "list_of_orders": [{"order": "the ground state's order (spins opposed in all of the Ru–Ru pairs at 4.86 Å, all at 4.97 Å, all at 5.15 Å and all at 5.81 Å)", "energy_meV_per_magnetic_atom": -1.7}, {"order": "spins opposed in all of the Ru–Ru pairs at 4.86 Å, all at 4.97 Å, all at 5.15 Å and none at 5.81 Å", "energy_meV_per_magnetic_atom": -1.4}, {"order": "spins opposed in all of the Ru–Ru pairs at 4.86 Å, all at 4.97 Å, none at 5.15 Å and half at 5.81 Å", "energy_meV_per_magnetic_atom": -1.2}, {"order": "spins opposed in all of the Ru–Ru pairs at 4.86 Å, none at 4.97 Å, all at 5.15 Å and all at 5.81 Å", "energy_meV_per_magnetic_atom": -1.2}, {"order": "parallel spins", "energy_meV_per_magnetic_atom": 0}]}, "structure": {"cell": {"a": 6.552, "b": 11.589, "c": 9.838, "beta": 127.96}, "sites": [["Ru", "4e", 0.0363, 0.0362, 0.2574], ["Xe", "4e", 0.4149, 0.7286, 0.2327], ["F", "4e", 0.0037, 0.6613, 0.3757], ["F", "4e", 0.0659, 0.5825, 0.8941], ["F", "4e", 0.1325, 0.0612, 0.9312], ["F", "4e", 0.1785, 0.1386, 0.4407], ["F", "4e", 0.3067, 0.5749, 0.3062], ["F", "4e", 0.3523, 0.5001, 0.8132], ["F", "4e", 0.4737, 0.1428, 0.8301]], "relaxed_in": "r²SCAN+rVV10", "starting_structure": "a measured one from the Crystallography Open Database"}, "ground_state": {"method": "r²SCAN+rVV10", "program": "dft", "energy_above_hull_meV_per_atom": 0}, "notes_on_the_results": {"notes": ["By their coarse meshes of k-points, the list's energies can be several meV off.", "Its volume ends 8% smaller and its cell's a ends 10% shorter than in the measured structure from which it began. The calculation leaves out thermal and zero-point expansion.", "Spins are opposed in all of the Ru–Ru pairs at 4.86 Å and in all at 4.97 Å. The spins form alternating (011) layers, 3.1 to 3.3 Å apart.", "This is the lowest state found from 19 collinear starts. The list's distances and energies, per Ru, are from rougher runs with fewer k-points, on the structure relaxed from parallel spins. With the full k-points, and relaxed only where that promised a gain, this state lies 1.7 meV per Ru below parallel spins. Relaxing this order promised next to no gain, so its structure is the one to which the parallel start relaxed. The list leaves out further states, from −1.0 up."]}}